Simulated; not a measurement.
{"formula": "Cs2PuB2O7", "space_group": "C2/c", "property": "orbital make-up of the electronic states", "method": {"name": "r²SCAN+U (U = 1 eV on Pu), with Löwdin's projections of the states", "program": "dft", "known_error": "We haven't tested it with a U on an f shell, and without a U another choice of orbitals often changes a share by 10 to 60% of itself, and typically moves a centre by 0.1 eV, or by 0.3 for an early metal's d and 0.7 for a metal's p."}, "notes": ["The DFT code projects the states on free atoms' orbitals, made orthogonal by Löwdin's method, and our own script averages over energy, so counts and shares are approximate.", "A shell's centre is the mean energy of the middle 80% of its filled states, over all its element's atoms, and its marks are the means around their 10% and 90% points. Its count includes its share of the bonds, so a formally empty shell has one too.", "What a shell has below the lowest energy that is counted, as in the 2s bands of N, O and F, is left out, so its count can be short.", "Energies are from the valence-band top, and states are counted down to −12 eV, or −17 for Cs 5p. A shell may have gaps between its marks, so its centre is a mean and needn't be a level. Weight in a distant band can pull a mark far out, and the centre too.", "The U lowers the filled states of the shell that it acts on and raises the empty ones, so these figures depend on its size.", "In reality the 5f states of Pu are much changed by spin–orbit coupling and by correlation, which are left out, so their figures are only a rough guide.", "The shares of the highest filled and the lowest empty state are means over any states that are degenerate with them. Those within 0.3 eV can differ, since a flatter band nearby can outweigh that state.", "The rest of the states lies in shells that aren't named, such as most elements' outer s, or in no orbital, as between the atoms. Most metals' empty p shells aren't projected on, so their neighbours' counts and shares take in part of that weight.", "The empty d shell of Cs isn't projected on, so the other atoms' shares take in part of that weight.", "The d shell of Pu is wide enough to take in part of the neighbours' states, so its weight in the filled states can be too high.", "These states are calculated without spin–orbit coupling, which would split Cs 5p.", "The remaining notes are on the crystal's structure and ground state.", "With spin–orbit coupling a gap in r²SCAN+U is usually too narrow, so it needn't be nearer the real one than the gap without.", "r²SCAN+U can choose the wrong magnetic order, or give one to a crystal that really has none."], "caution": "The crystal's structure or ground state is in some doubt; see the notes after the results.", "structure": {"cell": {"a": 13.19, "b": 5.325, "c": 13.329, "beta": 117.09}, "sites": [["Cs", "8f", 0.1004, 0.2166, 0.6506], ["Pu", "4c", 0.25, 0.25, 0], ["B", "8f", 0.0865, 0.2571, 0.3533], ["O", "4e", 0, 0.1692, 0.25], ["O", "8f", 0.119, 0.4993, 0.8667], ["O", "8f", 0.1317, 0.0787, 0.4353], ["O", "8f", 0.1888, 0.3153, 0.0931]], "relaxed_in": "r²SCAN+U (U = 1 eV on Pu)", "starting_structure": "a guess, made by putting other elements into another crystal's structure, and relaxing or resizing it with learned potentials"}, "values": {"filled_shells": {"Cs 5p": {"electrons_per_atom": 5.9, "centre_eV": -6.54, "lower_mark_eV": -6.8, "upper_mark_eV": -5.3}, "Pu 6d": {"electrons_per_atom": 1.6, "centre_eV": -3.73, "lower_mark_eV": -6.1, "upper_mark_eV": -1.6}, "Pu 5f": {"electrons_per_atom": 4.7, "centre_eV": -1.77, "lower_mark_eV": -3.5, "upper_mark_eV": -0.3}, "B 2p": {"electrons_per_atom": 1.1, "centre_eV": -4.25, "lower_mark_eV": -7.4, "upper_mark_eV": -2.2}, "O 2p": {"electrons_per_atom": 4.7, "centre_eV": -2.56, "lower_mark_eV": -5.6, "upper_mark_eV": -0.5}}, "shares_within_0.3_eV_of_the_valence_band_top_percent": {"O 2p": 79, "Pu 5f": 17, "B 2p": 1, "the rest": 3}, "shares_within_0.3_eV_of_the_conduction_band_bottom_percent": {"Pu 5f": 83, "O 2p": 14, "B 2p": 1, "the rest": 3}, "shares_of_the_highest_filled_state_percent": {"O 2p": 58, "Pu 5f": 39, "the rest": 3}, "shares_of_the_lowest_empty_state_percent": {"Pu 5f": 83, "O 2p": 13, "B 2p": 1, "the rest": 2}, "other_spins_edge_below_the_valence_band_top_eV": 0.04, "other_spins_edge_above_the_conduction_band_bottom_eV": 0.56, "top_and_bottom_have_opposite_spins": false}, "ground_state": {"method": "r²SCAN+U", "program": "dft", "energy_above_hull_meV_per_atom": 0, "magnetic_order": "ferromagnetic", "kind_of_order_is_decided_in_this_method": false}, "notes_on_the_results": {"notes": ["The highest energy at which Cs 5p holds most of the states is −6.25 eV, and the next band begins 0.70 eV above that.", "The remaining notes are on the crystal's structure and ground state.", "The ground state's moments on plutonium are the spins alone, without the orbital moments that spin–orbit coupling brings. The real moments on plutonium, and their order, may be quite different, or they may vanish.", "The magnetic order is undecided, since the lowest states are too close to rank with confidence.", "The electrons with a U may settle in several states, and this is the lowest that a search found in this cell."]}, "run_times": {"this_property": ["r²SCAN+U single point with density of states (24 atoms, 5×5×5 k-mesh, 12×12×12 k-mesh for the density of states, spin-polarised): 8.1 min on 16 vCPUs (Intel Xeon)."]}}